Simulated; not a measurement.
{"material": "monolayer InSe on Sb(0001)", "family": "contacts to monolayer semiconductors", "design": {"channel": "InSe", "contact": "Sb", "face": null}, "system": "monolayer InSe on Sb(0001)", "channel": "InSe", "contact": "Sb", "contact_structure": "arsenic type", "contact_face": "(0001)", "method": "One unstrained sheet on a slab of the contact, relaxed in r²SCAN+rVV10 by our DFT code, with 0.1 eV of Gaussian smearing, from a structure that the learned potential PET-MAD had chosen and relaxed. The free sheet's HSE06 band edges, with spin–orbit shifts from r²SCAN in VASP, are placed by the electrostatic potential at the sheet's innermost atoms. The values are the cells' weighted mean.", "check_against_measurements": {"summary": "Against published spectra of 18 monolayers on clean conductors (such as those of Bruix et al.), hole barriers were 0.20 eV off (root mean square, and 0.64 at worst), and the change from one channel to another 0.13 eV off, while three monolayer transistors' electron barriers (Xing et al. and Liu et al.) were 0.16 to 0.63 eV under the calculated ones. The change from one contact to another is much less sure: in those spectra it was 0.23 eV off, no better than predicting no change (0.20), and in devices, mostly of thicker flakes that were calculated as one sheet, it was 0.34 eV off against 0.42, a gain that rests on one laboratory's series, with only 5 of 14 large calculated changes measured at half their size or more. One more measured contact gave no result, as its relaxation didn't settle. A later comparison, with one spectrum each of MoSSe, WSSe, PtTe₂, phosphorene, arsenene and PbI₂ (such as that of Sakano et al.), was worse: their hole barriers were 0.38 eV off (0.73 for phosphorene), and a change of channel 0.41 eV, against 0.73 for predicting none. Beyond those, only the dichalcogenides of Mo and W, PtSe₂, InSe and GaSe were compared. The other properties, the metallic compounds and most of the other contacts weren't.", "properties": {"electron barrier": {"bar": "missed, with an error of 0.23 eV in a change of contact in spectra, against 0.20 for predicting no change, though it met the bar in devices and, over all the spectra, for a change of channel", "least_change_taken_as_resolved": "0.45 eV"}, "hole barrier": {"bar": "missed, with an error of 0.23 eV in a change of contact in spectra, against 0.20 for predicting no change, though it met the bar in devices and, over all the spectra, for a change of channel", "least_change_taken_as_resolved": "0.45 eV"}}, "failed": {"a barrier's change between two contacts, against spectra": "an error in a change of 0.23 eV, against a bar of 0.40 and 0.20 for predicting no change, though it beat that against devices"}}, "limits": "This is an ideal, clean and static contact to an undoped sheet, unlike a metal that is evaporated straight onto one. The free sheet's edges are moved rigidly, which leaves out the contact's screening of the gap and the mixing of their states. Barriers read from transistors can be far lower. Only pure Fe, Co and Ni have spin, and no charge density wave is looked for, though a contact's free top layer can relax into one. The sheet can shift one thin slab's work function by up to about 0.3 eV.", "definitions": "The electron barrier is the sheet's conduction edge less the Fermi level, and the hole barrier the Fermi level less its valence edge. The spacing is between the two facing planes of atoms. The work of separation parts the two without letting either relax.", "free_sheet": {"structure": "GaSe type", "lattice_A": [4.007, 4.007], "ionisation_energy_eV": 6.473, "electron_affinity_eV": 4.061}, "values": {"electron_barrier_eV": 0.469, "hole_barrier_eV": 1.943, "work_function_of_slab_underside_eV": 4.512, "vacuum_level_change_on_adding_sheet_eV": 0.044, "rigid_work_of_separation_J_per_m2": 0.224, "spacing_between_outer_planes_A": 3.376}, "cells": [{"contact_thickness": "6 planes", "contact_strains": [0.0273, 0.0273], "area_A2": 222.49, "weight": 0.5, "values": {"electron_barrier_eV": 0.469, "hole_barrier_eV": 1.943, "work_function_of_slab_underside_eV": 4.512, "vacuum_level_change_on_adding_sheet_eV": 0.045, "rigid_work_of_separation_J_per_m2": 0.223, "spacing_between_outer_planes_A": 3.367}, "largest_force_eV_per_A": 0.02, "structure_from_learned_potential": {"cell_A": [[16.029, 0.0, 0.0], [-8.014, 13.881, 0.0], [0.0, 0.0, 31.702]], "symbols": ["In", "In", "Se", "Se", "In", "In", "Se", "Se", "In", "In", "Se", "Se", "In", "In", "Se", "Se", "In", "In", "Se", "Se", "In", "In", "Se", "Se", "In", "In", "Se", "Se", "In", "In", "Se", "Se", "In", "In", "Se", "Se", "In", "In", "Se", "Se", "In", "In", "Se", "Se", "In", "In", "Se", "Se", "In", "In", "Se", "Se", "In", "In", "Se", "Se", "In", "In", "Se", "Se", "In", "In", "Se", "Se", "Sb", "Sb", "Sb", "Sb", "Sb", "Sb", "Sb", "Sb", "Sb", "Sb", "Sb", "Sb", "Sb", "Sb", "Sb", "Sb", "Sb", "Sb", "Sb", "Sb", "Sb", "Sb", "Sb", "Sb", "Sb", "Sb", "Sb", "Sb", "Sb", "Sb", "Sb", "Sb", "Sb", "Sb", "Sb", "Sb", "Sb", "Sb", "Sb", "Sb", "Sb", "Sb", "Sb", "Sb", "Sb", "Sb", "Sb", "Sb", "Sb", "Sb", "Sb", "Sb", "Sb", "Sb", "Sb", "Sb", "Sb", "Sb", "Sb", "Sb", "Sb", "Sb", "Sb", "Sb", "Sb", "Sb", "Sb", "Sb", "Sb", "Sb", "Sb", "Sb", "Sb", "Sb", "Sb", "Sb", "Sb", "Sb"], "positions_A": [[7.909, 5.386, 23.314], [7.929, 5.373, 20.504], [7.899, 7.702, 24.595], [7.894, 7.68, 19.189], [5.903, 8.876, 23.314], [5.928, 8.882, 20.503], [5.867, 11.176, 24.624], [5.89, 11.216, 19.224], [3.883, 12.344, 23.317], [3.871, 12.353, 20.508], [3.873, 14.647, 24.622], [3.899, 14.679, 19.223], [1.88, 15.797, 23.315], [1.863, 15.789, 20.505], [1.902, 18.114, 24.592], [1.904, 18.092, 19.189], [11.911, 5.399, 23.296], [11.908, 5.398, 20.485], [11.901, 7.709, 24.587], [11.901, 7.712, 19.183], [9.895, 8.863, 23.303], [9.89, 8.845, 20.492], [9.872, 11.15, 24.647], [9.839, 11.203, 19.273], [7.879, 12.348, 23.381], [7.859, 12.364, 20.585], [7.864, 14.654, 24.688], [7.902, 14.713, 19.353], [5.882, 15.827, 23.374], [5.86, 15.856, 20.577], [5.888, 18.151, 24.634], [5.956, 18.155, 19.256], [15.933, 5.408, 23.377], [15.959, 5.411, 20.581], [15.927, 7.735, 24.623], [15.961, 7.693, 19.225], [13.917, 8.855, 23.313], [13.917, 8.821, 20.502], [13.92, 11.15, 24.633], [13.855, 11.152, 19.243], [11.892, 12.31, 23.399], [11.868, 12.267, 20.608], [11.915, 14.619, 24.702], [11.86, 14.609, 19.384], [9.902, 15.81, 23.469], [9.902, 15.809, 20.694], [9.92, 18.152, 24.693], [9.974, 18.097, 19.364], [19.954, 5.397, 23.396], [20.003, 5.389, 20.604], [19.939, 7.733, 24.629], [19.972, 7.668, 19.236], [17.936, 8.866, 23.32], [17.964, 8.854, 20.511], [17.922, 11.174, 24.608], [17.917, 11.164, 19.196], [15.909, 12.313, 23.328], [15.896, 12.273, 20.521], [15.939, 14.616, 24.637], [15.875, 14.594, 19.247], [13.914, 15.78, 23.407], [13.914, 15.74, 20.617], [13.95, 18.112, 24.657], [13.93, 18.03, 19.292], [0.01, -0.045, 15.949], [4.341, 1.091, 15.942], [1.186, 4.271, 15.945], [-1.877, 7.466, 15.971], [-4.903, 10.658, 15.961], [8.642, 2.166, 15.973], [5.54, 5.373, 15.961], [2.438, 8.547, 15.989], [-0.601, 11.759, 15.986], [12.92, 3.187, 15.965], [9.862, 6.411, 15.977], [6.792, 9.591, 15.978], [3.706, 12.797, 15.993], [4.313, 10.308, 14.532], [8.65, 11.352, 14.504], [13.558, 0.686, 14.517], [10.475, 3.926, 14.501], [7.405, 7.124, 14.502], [-3.056, 12.46, 14.512], [1.848, 1.772, 14.508], [-1.273, 4.977, 14.5], [-4.317, 8.173, 14.497], [1.248, 13.535, 14.53], [6.183, 2.882, 14.504], [3.057, 6.065, 14.517], [-0.016, 9.258, 14.524], [6.165, 12.102, 12.23], [-5.548, 13.169, 12.23], [-0.616, 2.492, 12.23], [12.33, 5.695, 12.23], [9.247, 8.898, 12.23], [6.781, 0.356, 12.23], [3.699, 3.559, 12.23], [0.616, 6.763, 12.23], [-2.466, 9.966, 12.23], [11.097, 1.424, 12.23], [8.014, 4.627, 12.23], [4.932, 7.83, 12.23], [1.849, 11.034, 12.23], [2.466, 8.542, 10.778], [6.781, 9.61, 10.778], [3.699, 12.813, 10.778], [8.631, 2.136, 10.778], [5.548, 5.339, 10.778], [-4.932, 10.678, 10.778], [8.014, 13.881, 10.778], [12.946, 3.203, 10.778], [9.864, 6.407, 10.778], [-0.616, 11.746, 10.778], [4.315, 1.068, 10.778], [1.233, 4.271, 10.778], [-1.849, 7.474, 10.778], [4.315, 10.322, 8.45], [8.631, 11.39, 8.45], [13.563, 0.712, 8.45], [10.48, 3.915, 8.45], [7.398, 7.118, 8.45], [-3.082, 12.457, 8.45], [1.849, 1.78, 8.45], [-1.233, 4.983, 8.45], [-4.315, 8.186, 8.45], [1.233, 13.525, 8.45], [6.165, 2.847, 8.45], [3.082, 6.051, 8.45], [0.0, 9.254, 8.45], [0.616, 6.763, 7.0], [4.932, 7.83, 7.0], [1.849, 11.034, 7.0], [6.781, 0.356, 7.0], [3.699, 3.559, 7.0], [9.247, 8.898, 7.0], [6.165, 12.102, 7.0], [11.097, 1.424, 7.0], [8.014, 4.627, 7.0], [-2.466, 9.966, 7.0], [-5.548, 13.169, 7.0], [-0.616, 2.492, 7.0], [12.33, 5.695, 7.0]]}, "structure_after_dft": {"cell_A": [[16.029, 0.0, 0.0], [-8.014, 13.881, 0.0], [0.0, 0.0, 31.702]], "symbols": ["In", "In", "Se", "Se", "In", "In", "Se", "Se", "In", "In", "Se", "Se", "In", "In", "Se", "Se", "In", "In", "Se", "Se", "In", "In", "Se", "Se", "In", "In", "Se", "Se", "In", "In", "Se", "Se", "In", "In", "Se", "Se", "In", "In", "Se", "Se", "In", "In", "Se", "Se", "In", "In", "Se", "Se", "In", "In", "Se", "Se", "In", "In", "Se", "Se", "In", "In", "Se", "Se", "In", "In", "Se", "Se", "Sb", "Sb", "Sb", "Sb", "Sb", "Sb", "Sb", "Sb", "Sb", "Sb", "Sb", "Sb", "Sb", "Sb", "Sb", "Sb", "Sb", "Sb", "Sb", "Sb", "Sb", "Sb", "Sb", "Sb", "Sb", "Sb", "Sb", "Sb", "Sb", "Sb", "Sb", "Sb", "Sb", "Sb", "Sb", "Sb", "Sb", "Sb", "Sb", "Sb", "Sb", "Sb", "Sb", "Sb", "Sb", "Sb", "Sb", "Sb", "Sb", "Sb", "Sb", "Sb", "Sb", "Sb", "Sb", "Sb", "Sb", "Sb", "Sb", "Sb", "Sb", "Sb", "Sb", "Sb", "Sb", "Sb", "Sb", "Sb", "Sb", "Sb", "Sb", "Sb", "Sb", "Sb", "Sb", "Sb", "Sb", "Sb"], "positions_A": [[7.908, 5.376, 23.317], [7.923, 5.374, 20.527], [7.898, 7.694, 24.585], [7.894, 7.682, 19.226], [5.904, 8.871, 23.312], [5.918, 8.877, 20.521], [5.858, 11.17, 24.612], [5.888, 11.211, 19.257], [3.878, 12.338, 23.307], [3.866, 12.355, 20.514], [3.868, 14.638, 24.61], [3.904, 14.687, 19.258], [1.875, 15.787, 23.314], [1.865, 15.794, 20.523], [1.903, 18.104, 24.583], [1.9, 18.098, 19.222], [11.91, 5.391, 23.299], [11.906, 5.403, 20.507], [11.901, 7.702, 24.577], [11.896, 7.714, 19.218], [9.894, 8.857, 23.306], [9.886, 8.853, 20.515], [9.865, 11.141, 24.642], [9.84, 11.207, 19.31], [7.874, 12.348, 23.39], [7.853, 12.363, 20.608], [7.855, 14.646, 24.7], [7.905, 14.71, 19.39], [5.882, 15.822, 23.386], [5.868, 15.856, 20.603], [5.886, 18.15, 24.631], [5.952, 18.155, 19.294], [15.941, 5.4, 23.389], [15.955, 5.414, 20.607], [15.932, 7.734, 24.613], [15.952, 7.694, 19.26], [13.919, 8.844, 23.311], [13.912, 8.832, 20.52], [13.92, 11.137, 24.623], [13.847, 11.161, 19.279], [11.888, 12.305, 23.412], [11.865, 12.283, 20.632], [11.918, 14.606, 24.719], [11.857, 14.619, 19.417], [9.903, 15.801, 23.501], [9.9, 15.806, 20.73], [9.922, 18.148, 24.707], [9.961, 18.091, 19.406], [19.955, 5.386, 23.412], [19.987, 5.384, 20.633], [19.942, 7.73, 24.621], [19.965, 7.659, 19.273], [17.942, 8.859, 23.313], [17.959, 8.858, 20.521], [17.923, 11.166, 24.594], [17.911, 11.165, 19.219], [15.908, 12.299, 23.324], [15.895, 12.279, 20.534], [15.942, 14.599, 24.627], [15.875, 14.601, 19.282], [13.909, 15.764, 23.42], [13.91, 15.743, 20.641], [13.955, 18.1, 24.655], [13.921, 18.035, 19.332], [0.018, -0.04, 15.897], [4.341, 1.095, 15.884], [1.19, 4.27, 15.885], [-1.872, 7.465, 15.934], [-4.894, 10.664, 15.918], [8.643, 2.171, 15.93], [5.536, 5.378, 15.912], [2.438, 8.551, 15.949], [-0.594, 11.766, 15.946], [12.924, 3.183, 15.923], [9.867, 6.413, 15.937], [6.797, 9.594, 15.937], [3.708, 12.796, 15.955], [4.315, 10.311, 14.482], [8.656, 11.353, 14.446], [13.557, 0.686, 14.461], [10.478, 3.93, 14.449], [7.41, 7.128, 14.449], [-3.05, 12.459, 14.451], [1.848, 1.772, 14.429], [-1.277, 4.978, 14.44], [-4.314, 8.175, 14.447], [1.252, 13.54, 14.478], [6.185, 2.889, 14.44], [3.057, 6.075, 14.453], [-0.014, 9.262, 14.476], [6.165, 12.102, 12.198], [-5.548, 13.169, 12.198], [-0.616, 2.492, 12.198], [12.33, 5.695, 12.198], [9.247, 8.898, 12.198], [6.781, 0.356, 12.198], [3.699, 3.559, 12.198], [0.616, 6.763, 12.198], [-2.466, 9.966, 12.198], [11.097, 1.424, 12.198], [8.014, 4.627, 12.198], [4.932, 7.83, 12.198], [1.849, 11.034, 12.198], [2.466, 8.542, 10.754], [6.781, 9.61, 10.754], [3.699, 12.813, 10.754], [8.631, 2.136, 10.754], [5.548, 5.339, 10.754], [-4.932, 10.678, 10.754], [8.014, 13.881, 10.754], [12.946, 3.203, 10.754], [9.864, 6.407, 10.754], [-0.616, 11.746, 10.754], [4.315, 1.068, 10.754], [1.233, 4.271, 10.754], [-1.849, 7.474, 10.754], [4.315, 10.322, 8.498], [8.631, 11.39, 8.498], [13.563, 0.712, 8.498], [10.48, 3.915, 8.498], [7.398, 7.118, 8.498], [-3.082, 12.457, 8.498], [1.849, 1.78, 8.498], [-1.233, 4.983, 8.498], [-4.315, 8.186, 8.498], [1.233, 13.525, 8.498], [6.165, 2.847, 8.498], [3.082, 6.051, 8.498], [0.0, 9.254, 8.498], [0.616, 6.763, 7.027], [4.932, 7.83, 7.027], [1.849, 11.034, 7.027], [6.781, 0.356, 7.027], [3.699, 3.559, 7.027], [9.247, 8.898, 7.027], [6.165, 12.102, 7.027], [11.097, 1.424, 7.027], [8.014, 4.627, 7.027], [-2.466, 9.966, 7.027], [-5.548, 13.169, 7.027], [-0.616, 2.492, 7.027], [12.33, 5.695, 7.027]]}}, {"contact_thickness": "8 planes", "contact_strains": [0.0273, 0.0273], "area_A2": 222.49, "weight": 0.5, "values": {"electron_barrier_eV": 0.469, "hole_barrier_eV": 1.943, "work_function_of_slab_underside_eV": 4.512, "vacuum_level_change_on_adding_sheet_eV": 0.043, "rigid_work_of_separation_J_per_m2": 0.225, "spacing_between_outer_planes_A": 3.385}, "largest_force_eV_per_A": 0.004, "structure_from_learned_potential": {"cell_A": [[16.029, 0.0, 0.0], [-8.014, 13.881, 0.0], [0.0, 0.0, 35.473]], "symbols": ["In", "In", "Se", "Se", "In", "In", "Se", "Se", "In", "In", "Se", "Se", "In", "In", "Se", "Se", "In", "In", "Se", "Se", "In", "In", "Se", "Se", "In", "In", "Se", "Se", "In", "In", "Se", "Se", "In", "In", "Se", "Se", "In", "In", "Se", "Se", "In", "In", "Se", "Se", "In", "In", "Se", "Se", "In", "In", "Se", "Se", "In", "In", "Se", "Se", "In", "In", "Se", "Se", "In", "In", "Se", "Se", "Sb", "Sb", "Sb", "Sb", "Sb", "Sb", "Sb", "Sb", "Sb", "Sb", "Sb", "Sb", "Sb", "Sb", "Sb", "Sb", "Sb", "Sb", "Sb", "Sb", "Sb", "Sb", "Sb", "Sb", "Sb", "Sb", "Sb", "Sb", "Sb", "Sb", "Sb", "Sb", "Sb", "Sb", "Sb", "Sb", "Sb", "Sb", "Sb", "Sb", "Sb", "Sb", "Sb", "Sb", "Sb", "Sb", "Sb", "Sb", "Sb", "Sb", "Sb", "Sb", "Sb", "Sb", "Sb", "Sb", "Sb", "Sb", "Sb", "Sb", "Sb", "Sb", "Sb", "Sb", "Sb", "Sb", "Sb", "Sb", "Sb", "Sb", "Sb", "Sb", "Sb", "Sb", "Sb", "Sb", "Sb", "Sb", "Sb", "Sb", "Sb", "Sb", "Sb", "Sb", "Sb", "Sb", "Sb", "Sb", "Sb", "Sb", "Sb", "Sb", "Sb", "Sb", "Sb", "Sb", "Sb", "Sb", "Sb", "Sb", "Sb", "Sb", "Sb", "Sb"], "positions_A": [[9.504, 7.524, 27.07], [9.515, 7.492, 24.258], [9.504, 9.822, 28.382], [9.449, 9.816, 22.984], [7.473, 10.972, 27.145], [7.452, 10.92, 24.35], [7.508, 13.276, 28.458], [7.428, 13.258, 23.122], [5.485, 14.466, 27.248], [5.488, 14.45, 24.472], [5.513, 16.811, 28.466], [5.548, 16.735, 23.141], [3.509, 17.957, 27.165], [3.546, 17.957, 24.372], [3.499, 20.293, 28.39], [3.544, 20.228, 22.997], [13.518, 7.539, 27.079], [13.553, 7.533, 24.27], [13.494, 9.849, 28.364], [13.502, 9.844, 22.952], [11.487, 10.988, 27.073], [11.477, 10.958, 24.264], [11.51, 13.29, 28.379], [11.463, 13.278, 22.98], [9.488, 14.446, 27.138], [9.484, 14.407, 24.34], [9.533, 16.773, 28.397], [9.503, 16.701, 23.02], [7.518, 17.941, 27.148], [7.568, 17.928, 24.354], [7.504, 20.277, 28.383], [7.53, 20.21, 22.99], [17.506, 7.545, 27.067], [17.527, 7.548, 24.255], [17.464, 9.84, 28.39], [17.484, 9.892, 22.996], [15.486, 11.022, 27.084], [15.473, 11.04, 24.276], [15.466, 13.323, 28.395], [15.514, 13.375, 23.008], [13.483, 14.476, 27.071], [13.461, 14.481, 24.26], [13.503, 16.794, 28.345], [13.525, 16.785, 22.944], [11.499, 17.938, 27.05], [11.513, 17.929, 24.238], [11.49, 20.249, 28.34], [11.483, 20.243, 22.935], [21.504, 7.531, 27.056], [21.498, 7.509, 24.245], [21.486, 9.814, 28.406], [21.434, 9.866, 23.033], [19.483, 11.012, 27.16], [19.46, 11.016, 24.367], [19.473, 13.316, 28.473], [19.495, 13.37, 23.152], [17.489, 14.502, 27.173], [17.47, 14.532, 24.383], [17.496, 16.832, 28.419], [17.58, 16.826, 23.057], [15.508, 17.956, 27.067], [15.508, 17.961, 24.258], [15.499, 20.269, 28.347], [15.509, 20.267, 22.945], [0.024, 0.033, 19.715], [4.317, 1.084, 19.738], [1.229, 4.3, 19.729], [-1.869, 7.476, 19.752], [-4.922, 10.69, 19.754], [8.596, 2.111, 19.722], [5.54, 5.331, 19.738], [2.485, 8.516, 19.734], [-0.61, 11.715, 19.749], [12.905, 3.218, 19.712], [9.83, 6.402, 19.738], [6.807, 9.594, 19.727], [3.713, 12.773, 19.705], [4.338, 10.285, 18.259], [8.653, 11.398, 18.277], [13.564, 0.716, 18.268], [10.437, 3.913, 18.264], [7.389, 7.104, 18.26], [-3.072, 12.457, 18.287], [1.864, 1.81, 18.262], [-1.25, 4.998, 18.274], [-4.331, 8.19, 18.289], [1.227, 13.493, 18.273], [6.15, 2.846, 18.258], [3.09, 6.046, 18.256], [0.003, 9.231, 18.284], [6.165, 12.102, 16.001], [-5.548, 13.169, 16.001], [-0.616, 2.492, 16.001], [12.33, 5.695, 16.001], [9.247, 8.898, 16.001], [6.781, 0.356, 16.001], [3.699, 3.559, 16.001], [0.616, 6.763, 16.001], [-2.466, 9.966, 16.001], [11.097, 1.424, 16.001], [8.014, 4.627, 16.001], [4.932, 7.83, 16.001], [1.849, 11.034, 16.001], [2.466, 8.542, 14.554], [6.781, 9.61, 14.554], [3.699, 12.813, 14.554], [8.631, 2.136, 14.554], [5.548, 5.339, 14.554], [-4.932, 10.678, 14.554], [8.014, 13.881, 14.554], [12.946, 3.203, 14.554], [9.864, 6.407, 14.554], [-0.616, 11.746, 14.554], [4.315, 1.068, 14.554], [1.233, 4.271, 14.554], [-1.849, 7.474, 14.554], [4.315, 10.322, 12.206], [8.631, 11.39, 12.206], [13.563, 0.712, 12.206], [10.48, 3.915, 12.206], [7.398, 7.118, 12.206], [-3.082, 12.457, 12.206], [1.849, 1.78, 12.206], [-1.233, 4.983, 12.206], [-4.315, 8.186, 12.206], [1.233, 13.525, 12.206], [6.165, 2.847, 12.206], [3.082, 6.051, 12.206], [0.0, 9.254, 12.206], [0.616, 6.763, 10.759], [4.932, 7.83, 10.759], [1.849, 11.034, 10.759], [6.781, 0.356, 10.759], [3.699, 3.559, 10.759], [9.247, 8.898, 10.759], [6.165, 12.102, 10.759], [11.097, 1.424, 10.759], [8.014, 4.627, 10.759], [-2.466, 9.966, 10.759], [-5.548, 13.169, 10.759], [-0.616, 2.492, 10.759], [12.33, 5.695, 10.759], [2.466, 8.542, 8.452], [6.781, 9.61, 8.452], [3.699, 12.813, 8.452], [8.631, 2.136, 8.452], [5.548, 5.339, 8.452], [-4.932, 10.678, 8.452], [8.014, 13.881, 8.452], [12.946, 3.203, 8.452], [9.864, 6.407, 8.452], [-0.616, 11.746, 8.452], [4.315, 1.068, 8.452], [1.233, 4.271, 8.452], [-1.849, 7.474, 8.452], [-1.233, 4.983, 7.0], [3.082, 6.051, 7.0], [0.0, 9.254, 7.0], [-3.082, 12.457, 7.0], [1.849, 1.78, 7.0], [7.398, 7.118, 7.0], [4.315, 10.322, 7.0], [1.233, 13.525, 7.0], [6.165, 2.847, 7.0], [-4.315, 8.186, 7.0], [8.631, 11.39, 7.0], [13.563, 0.712, 7.0], [10.48, 3.915, 7.0]]}, "structure_after_dft": {"cell_A": [[16.029, 0.0, 0.0], [-8.014, 13.881, 0.0], [0.0, 0.0, 35.473]], "symbols": ["In", "In", "Se", "Se", "In", "In", "Se", "Se", "In", "In", "Se", "Se", "In", "In", "Se", "Se", "In", "In", "Se", "Se", "In", "In", "Se", "Se", "In", "In", "Se", "Se", "In", "In", "Se", "Se", "In", "In", "Se", "Se", "In", "In", "Se", "Se", "In", "In", "Se", "Se", "In", "In", "Se", "Se", "In", "In", "Se", "Se", "In", "In", "Se", "Se", "In", "In", "Se", "Se", "In", "In", "Se", "Se", "Sb", "Sb", "Sb", "Sb", "Sb", "Sb", "Sb", "Sb", "Sb", "Sb", "Sb", "Sb", "Sb", "Sb", "Sb", "Sb", "Sb", "Sb", "Sb", "Sb", "Sb", "Sb", "Sb", "Sb", "Sb", "Sb", "Sb", "Sb", "Sb", "Sb", "Sb", "Sb", "Sb", "Sb", "Sb", "Sb", "Sb", "Sb", "Sb", "Sb", "Sb", "Sb", "Sb", "Sb", "Sb", "Sb", "Sb", "Sb", "Sb", "Sb", "Sb", "Sb", "Sb", "Sb", "Sb", "Sb", "Sb", "Sb", "Sb", "Sb", "Sb", "Sb", "Sb", "Sb", "Sb", "Sb", "Sb", "Sb", "Sb", "Sb", "Sb", "Sb", "Sb", "Sb", "Sb", "Sb", "Sb", "Sb", "Sb", "Sb", "Sb", "Sb", "Sb", "Sb", "Sb", "Sb", "Sb", "Sb", "Sb", "Sb", "Sb", "Sb", "Sb", "Sb", "Sb", "Sb", "Sb", "Sb", "Sb", "Sb", "Sb", "Sb", "Sb", "Sb"], "positions_A": [[9.504, 7.518, 27.074], [9.505, 7.505, 24.281], [9.504, 9.818, 28.372], [9.446, 9.824, 23.017], [7.473, 10.97, 27.147], [7.454, 10.942, 24.364], [7.506, 13.272, 28.449], [7.434, 13.274, 23.139], [5.483, 14.461, 27.243], [5.484, 14.455, 24.473], [5.509, 16.804, 28.46], [5.526, 16.742, 23.156], [3.507, 17.949, 27.167], [3.529, 17.959, 24.387], [3.499, 20.288, 28.381], [3.527, 20.234, 23.031], [13.519, 7.534, 27.078], [13.542, 7.534, 24.285], [13.492, 9.843, 28.355], [13.502, 9.844, 22.983], [11.488, 10.979, 27.068], [11.479, 10.967, 24.274], [11.51, 13.28, 28.37], [11.469, 13.288, 23.013], [9.486, 14.437, 27.139], [9.486, 14.418, 24.355], [9.528, 16.765, 28.39], [9.494, 16.715, 23.052], [7.512, 17.933, 27.152], [7.543, 17.926, 24.369], [7.502, 20.27, 28.375], [7.52, 20.21, 23.024], [17.506, 7.539, 27.072], [17.518, 7.542, 24.28], [17.463, 9.835, 28.38], [17.487, 9.882, 23.03], [15.484, 11.016, 27.083], [15.475, 11.035, 24.291], [15.466, 13.315, 28.386], [15.518, 13.37, 23.04], [13.482, 14.468, 27.076], [13.47, 14.481, 24.283], [13.5, 16.784, 28.346], [13.517, 16.788, 22.986], [11.496, 17.93, 27.064], [11.504, 17.929, 24.27], [11.489, 20.243, 28.34], [11.483, 20.243, 22.979], [21.504, 7.523, 27.069], [21.496, 7.514, 24.276], [21.487, 9.81, 28.398], [21.446, 9.862, 23.064], [19.483, 11.008, 27.16], [19.465, 11.013, 24.379], [19.475, 13.308, 28.465], [19.498, 13.358, 23.165], [17.492, 14.492, 27.175], [17.481, 14.521, 24.396], [17.496, 16.822, 28.413], [17.564, 16.819, 23.087], [15.506, 17.947, 27.081], [15.504, 17.959, 24.29], [15.5, 20.262, 28.347], [15.503, 20.263, 22.988], [0.024, 0.036, 19.635], [4.32, 1.087, 19.675], [1.229, 4.305, 19.659], [-1.87, 7.479, 19.687], [-4.917, 10.694, 19.693], [8.602, 2.109, 19.65], [5.545, 5.335, 19.674], [2.49, 8.522, 19.669], [-0.608, 11.716, 19.682], [12.912, 3.215, 19.628], [9.834, 6.403, 19.673], [6.814, 9.605, 19.658], [3.718, 12.785, 19.624], [4.342, 10.29, 18.179], [8.66, 11.401, 18.196], [13.568, 0.719, 18.169], [10.438, 3.915, 18.181], [7.392, 7.11, 18.187], [-3.071, 12.461, 18.214], [1.868, 1.817, 18.183], [-1.248, 5.007, 18.19], [-4.331, 8.195, 18.217], [1.224, 13.494, 18.187], [6.151, 2.85, 18.184], [3.094, 6.052, 18.183], [0.005, 9.233, 18.21], [6.165, 12.102, 15.936], [-5.548, 13.169, 15.936], [-0.616, 2.492, 15.936], [12.33, 5.695, 15.936], [9.247, 8.898, 15.936], [6.781, 0.356, 15.936], [3.699, 3.559, 15.936], [0.616, 6.763, 15.936], [-2.466, 9.966, 15.936], [11.097, 1.424, 15.936], [8.014, 4.627, 15.936], [4.932, 7.83, 15.936], [1.849, 11.034, 15.936], [2.466, 8.542, 14.482], [6.781, 9.61, 14.482], [3.699, 12.813, 14.482], [8.631, 2.136, 14.482], [5.548, 5.339, 14.482], [-4.932, 10.678, 14.482], [8.014, 13.881, 14.482], [12.946, 3.203, 14.482], [9.864, 6.407, 14.482], [-0.616, 11.746, 14.482], [4.315, 1.068, 14.482], [1.233, 4.271, 14.482], [-1.849, 7.474, 14.482], [4.315, 10.322, 12.246], [8.631, 11.39, 12.246], [13.563, 0.712, 12.246], [10.48, 3.915, 12.246], [7.398, 7.118, 12.246], [-3.082, 12.457, 12.246], [1.849, 1.78, 12.246], [-1.233, 4.983, 12.246], [-4.315, 8.186, 12.246], [1.233, 13.525, 12.246], [6.165, 2.847, 12.246], [3.082, 6.051, 12.246], [0.0, 9.254, 12.246], [0.616, 6.763, 10.793], [4.932, 7.83, 10.793], [1.849, 11.034, 10.793], [6.781, 0.356, 10.793], [3.699, 3.559, 10.793], [9.247, 8.898, 10.793], [6.165, 12.102, 10.793], [11.097, 1.424, 10.793], [8.014, 4.627, 10.793], [-2.466, 9.966, 10.793], [-5.548, 13.169, 10.793], [-0.616, 2.492, 10.793], [12.33, 5.695, 10.793], [2.466, 8.542, 8.536], [6.781, 9.61, 8.536], [3.699, 12.813, 8.536], [8.631, 2.136, 8.536], [5.548, 5.339, 8.536], [-4.932, 10.678, 8.536], [8.014, 13.881, 8.536], [12.946, 3.203, 8.536], [9.864, 6.407, 8.536], [-0.616, 11.746, 8.536], [4.315, 1.068, 8.536], [1.233, 4.271, 8.536], [-1.849, 7.474, 8.536], [-1.233, 4.983, 7.064], [3.082, 6.051, 7.064], [0.0, 9.254, 7.064], [-3.082, 12.457, 7.064], [1.849, 1.78, 7.064], [7.398, 7.118, 7.064], [4.315, 10.322, 7.064], [1.233, 13.525, 7.064], [6.165, 2.847, 7.064], [-4.315, 8.186, 7.064], [8.631, 11.39, 7.064], [13.563, 0.712, 7.064], [10.48, 3.915, 7.064]]}}], "run_times": ["starting structure from the learned potential PET-MAD, 2 runs (142 to 168 atoms): 40 to 53 s each on 16 vCPUs (AMD EPYC).", "r²SCAN+rVV10 relaxation in our DFT code, 2 runs (142 to 168 atoms): 826 to 6,119 s each on 60 vCPUs (AMD EPYC, Intel Xeon).", "r²SCAN+rVV10 single point in our DFT code, 2 runs (142 to 168 atoms): 230 to 457 s each on 60 vCPUs (AMD EPYC).", "r²SCAN+rVV10 single points on the whole and its two parts in our DFT code, 2 runs (142 to 168 atoms): 375 to 518 s each on 60 vCPUs (AMD EPYC)."]}